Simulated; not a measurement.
{"formula": "Hg2ZnS3", "space_group": "Cmc2_1", "property": "point defect", "of": {"defect": "Zn vacancy"}, "method": {"name": "r²SCAN supercell at one k-point, searched from several starting structures in PBEsol, corrected for its size, and set against HSE06's band edges", "program": "VASP 6.6.1, with our DFT code for the band edges and the permittivity, and pydefect 0.10.1 for the correction", "known_error": "This sort of defect wasn't checked systematically, but donors' levels deeper than 0.1 eV were 0.4 eV from measured ones on average, and anion vacancies' 0.6 eV; formation energies were 0.5 eV off for Schottky and Frenkel pairs, nearly all in halides, and a like calculation of neutral oxygen vacancies was 0.8 eV off."}, "notes": ["Charges from +4 to −2 were calculated, in a supercell of 48 atoms whose images lie 9.7 Å apart. There, at one mean-value k-point, away from Γ, VASP relaxed 39 defect structures with PBEsol, and then, with r²SCAN, the best at each charge that the defect held. A relaxation stops, often at its first step in the second functional, once it is predicted to gain under 4 meV more in the first or 8 meV in the second, and that gain is counted. One that runs out of steps may have up to 50 meV left. The size correction (after Kumagai and Oba) uses a static permittivity of 15.1 to 16.4 by axis."], "caution": "Some of these results are doubtful; see the notes after them.", "values": {"host_band_gap_eV": 1.26, "stable_charges": [4, 2, 0, -2], "further_charges_may_be_stable": true, "transition_levels": [{"charges": "+4/+2", "above_valence_band_eV": 0.21, "below_conduction_band_eV": 1.05}, {"charges": "+2/0", "above_valence_band_eV": 0.58, "below_conduction_band_eV": 0.68}, {"charges": "0/-2", "above_valence_band_eV": 0.76, "below_conduction_band_eV": 0.5}], "formation_energy_with_fermi_level_at_valence_band_top_eV": {"+4": -0.1, "+3": 0.13, "+2": 0.32, "+1": 1.12, "0": 1.48, "-1": 2.81, "-2": 3.0}, "formation_energy_with_fermi_level_in_mid_gap_eV": 1.48, "growth_for_these_energies": {"favours_the_defect": "most", "chemical_potentials_from_elements_at_0_K_eV": {"Zn": -1.96}, "in_equilibrium_with": ["the phases into which the crystal would decompose, in its place", "elemental S", "solid ZnS from the Materials Project"]}, "opposite_growth": {"chemical_potentials_from_elements_at_0_K_eV": {"Zn": -1.48}, "in_equilibrium_with": ["the phases into which the crystal would decompose, in its place", "elemental Hg", "solid HgS from the Materials Project", "solid ZnS from the Materials Project"], "adds_to_formation_energy_eV": 0.48}, "capture_of_a_carrier": {"charge_before": 1, "captures": "hole", "zero_phonon_line_eV": 0.81, "relaxation_energy_eV": 1.09, "mean_phonon_energy_meV": null, "huang_rhys_factor": null, "classical_barrier_to_nonradiative_capture_eV": null, "emission_peak_if_radiative_eV": null, "emission_width_at_300_K_eV": null}}, "structure": {"cell": {"a": 12.163, "b": 7.035, "c": 6.626}, "sites": [["Hg", "8b", 0.1621, 0.1712, 0], ["Zn", "4a", 0, 0.3397, 0.4985], ["S", "4a", 0, 0.3579, 0.8524], ["S", "8b", 0.1558, 0.1774, 0.3876]], "relaxed_in": "r²SCAN", "starting_structure": "a calculated one from the Alexandria database"}, "ground_state": {"method": "r²SCAN", "program": "our DFT code", "energy_above_hull_meV_per_atom": 27, "magnetic_order": "none"}, "notes_on_the_results": {"notes": ["Aligned by the mean electrostatic potential, HSE06's valence-band top lies 0.38 eV below r²SCAN's, and its conduction-band bottom 0.24 eV above r²SCAN's, whose gap is 0.64 eV with the supercell's settings. These values leave out spin–orbit coupling, which narrows the ground state's gap by 0.02 eV. Unless it is said below, a deep level stays put while those edges move, so its depth changes by that edge's shift.", "The level (+4/+2) takes more than one electron at once, but there the charge +3 lies 0.02 eV higher, so near that a negative U isn't shown. The level (+2/0) takes more than one electron at once (negative U), and there the charge +1 lies 0.22 eV higher. The level (0/−2) takes more than one electron at once (negative U), and there the charge −1 lies 0.57 eV higher.", "At a charge of −2, its 4 nearest S (at first 2.34 Å away) move about 0.1 Å inwards. At a charge of 0, one S atom nearby moves 1.0 Å, and then has 1 S at 2.09 Å, while one other S atom moves 0.7 Å. At a charge of +2, one S atom nearby moves 2.0 Å, into the empty site, and then has 2 S at 2.06 Å. At a charge of +4, one S atom nearby moves 2.0 Å towards the site, and then has 2 S at 1.98 to 2.10 Å, while one other S atom moves 1.9 Å towards the site, and 4 atoms have between them formed 3 S–S bonds of 1.98 to 2.10 Å.", "These energies put the crystal 27 meV per atom above its competing phases of other formulas, which is within the functional's error, so it is taken as level with them, which narrows the chemical potentials' range or fixes them.", "At a charge of +1 the defect can capture a hole from the valence-band top, which frees 0.81 eV. The atoms then rearrange, by 18.6 amu^½ Å in mass-weighted distance, and give 1.09 eV to phonons, which is more than that, so it gives off no light. Of that relaxation, 0.03 eV is the correction for the cell's size, mostly for the ions' polarisation beyond it. The motion and its forces are only those within the cell. An atom moves by 1.5 Å or more, so that distance is too long if a like site lies nearer. By the forces that set off that motion, the phonons' mean energy is 3 meV, and so the Huang–Rhys factor is 325. The two states' parabolas cross 0.02 eV up, which is the classical barrier to capture without light. Any error in HSE06's gap passes into these energies. This capture is at the level (+2/+1), 0.81 eV above the valence-band top and 0.45 eV below the conduction-band bottom. That isn't among the levels above, since the state at a charge of +1 misses being stable by 0.22 eV where it comes nearest. In that state, with one unpaired electron and 77% of the atoms' spin on two S, one S atom nearby moves 1.1 Å, and then has 1 S at 1.98 Å, while one other S atom moves 0.8 Å. One pair of parabolas doesn't describe so long a move, so the phonons' energy, the Huang–Rhys factor and the barrier can't be trusted. In our tests in GaN, this method's emission peaks were 0.15 to 0.9 eV too low.", "At a charge of 0 or above, the vacancy's holes can bond the anions around it in many ways. So further starting structures brought those anions together, or moved one towards the empty site. The most promising new structures, if any, were also relaxed in r²SCAN, and count where it finds them clearly lower. A still lower one isn't ruled out. That near the valence-band top, and at so high a charge, (+4/+2) may not lie in the gap at all, given the error of the correction for the cell's size.", "With the Fermi level less than 0.03 eV above the valence-band top its energy is below zero, so it would form until it had pushed the Fermi level back.", "The level (+4/+2) lies inside r²SCAN's own valence band, and would leave the gap if it moved with that edge to HSE06's. Only the nearest neighbours are listed, so longer bonds may be left out.", "The remaining notes are on the crystal's structure and ground state.", "Without spin–orbit coupling, a narrow gap in r²SCAN of a compound of Sb, Te, Hg or Tl can be too wide as well as too narrow."]}, "run_times": {"this_property": ["Our DFT code, r²SCAN single point (12 atoms, 36 k-points): 11 s on 4 vCPUs (AMD EPYC).", "Our DFT code, HSE06 single point (12 atoms, 64 k-points): 1.7 min on 16 vCPUs (AMD EPYC).", "Our DFT code, r²SCAN single point with band energies (12 atoms, 64 k-points, bands at 4 k-points): 15 s on 4 vCPUs (AMD EPYC).", "Our DFT code, r²SCAN DFPT Γ-point phonons, permittivity and Born charges with their ground state (12 atoms, 126 k-points, further k-points of its own for the field's response): 1.8 min on 16 vCPUs (AMD EPYC).", "pydefect, finite-size charge corrections, 41 runs: 2 to 3 s each on 4 vCPUs (AMD EPYC), summing to 87 s.", "Its runs, timed or not, include those on the perfect crystal, and any on an element, but not those behind its hull of competing phases."]}}